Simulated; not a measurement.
{"film": "amorphous In–Ga–Zn oxide (In:Ga:Zn = 1:1:4)", "defect": "an oxygen vacancy", "series": "Oxygen vacancies in amorphous In–Ga–Zn oxide (In:Ga:Zn = 1:1:4), from site to site", "method": "Plane-wave PAW DFT in our DFT code, at the one k-point (¼, ¼, ¼) and at the film's own fixed lattice. r²SCAN found the structures, with the middle of a smooth cutoff at 330 eV in the searches and then at 540 eV. HSE06, DD-PBE0 and HISS are single points at those structures, at 510 eV. DD-PBE0 has 1/ε∞ = 0.272 of exact exchange, by the film's calculated ε∞, and HISS is a double range-separated hybrid. An even number of electrons was relaxed without spin, and then tested for a lower magnetic state in r²SCAN, but in the hybrids only at saddles with a narrow gap. \"HSE06, relaxed\" is no single point, but has each structure converged again in HSE06. At each charge DFT relaxed starting structures about the site, and for a full shell that stayed there a learned potential proposed more. The lowest form at the site was taken, which needn't be the lowest in the cell. Where hops were searched, it then settled, step by step, into any lower minimum that it reaches with its electrons kept, either over less than 0.2 eV or, if that minimum is no hop away, by a way no higher than its lowest hop. Values are for the settled form unless they say otherwise. A vacancy lies at that O site of the perfect film which is left over when all O are matched to those by the least movement, so it can move while trapped electrons stay on some of the same metals. An ionised one often settles at another site, and its main level then includes that move. Annealing, which wasn't done, would let an ionised one find lower sites and the glass close up further about it, and so raise its levels. A formation energy has the Fermi level at the conduction edge, counts O from ½O₂ and H from ½H₂ at rest, and has Kumagai and Oba's correction for a charge's images. A level (q/q′) is the Fermi level at which those charges tie. Levels are counted from the same method's conduction edge in the perfect cell, with its atoms at rest, so a negative one is in the gap and a positive one in the band. That edge is at Γ, from a 2×2×2 mesh. Electrons that spread over more than a quarter of the atoms are the band's, and give no value. Atoms' shares and charges, lengths and harmonic wavenumbers are r²SCAN's. A free energy adds the ideal gas and three modes for each atom that comes or goes, and no other change in the film's vibrations or edges. To see whether the glass itself had relaxed, each full shell's form was undone, with any missing O put back in the best of up to 25 holes. A form one hop away wasn't, and may include such a gain. It's the end of one of the lowest few hops, and others may end lower. In, Ga and Zn count as bonded to O within 2.65, 2.35 and 2.5 Å, and to H within 2.45, 2.2 and 2.25. A bond to O is broken or made if it passes that by 0.15 Å on both sides. Coordinates are in Å from the O, the vacant site, the H or the middle of two H.", "film's_making": "The film is modelled by 6 cubic, periodic and stoichiometric cells of 156 atoms, with no surface and no hydrogen of their own. A learned potential cooled each from a melt, at 10 K/ps from 1,900 to 700 K, at no pressure. 2 more of this film's cells were dropped for beginning to crystallise. r²SCAN relaxed the cells to zero pressure, though a cube keeps a shear stress of about 1 GPa, and aged them: it put a vacancy (neutral, and +2) or a proton at each O, or a hydride beside each metal atom, relaxed, undid that and relaxed again, and kept any form that was over 0.04 eV lower with no O–O or metal–metal bond. A wider search can still find lower ones. A sputtered or ALD film isn't made so, and its structure may differ.", "known_errors": "At 34 sites r²SCAN's search was repeated with twice the effort and another seed. Of their 60 forms, 49 kept their energy within 0.05 eV. Seven came out lower, by up to 0.4 eV (about 30% of r²SCAN's gap), and four higher, by up to 0.75. Forms in five compositions were relaxed again in cells eight times as large, in r²SCAN at the lower cutoff and with no new search. Some bare vacancies then gave their electrons to the band, and fell by 0.4 to 1.5 eV (30% of r²SCAN's gap or more), so the small cell can hold forms that a film wouldn't. They were all three neutral ones whose filled level lay within 0.3 eV of the conduction edge, three of 13 from there to 0.7, and seven of nine at +1 within 0.6, but none of 13 deeper forms. With electrons kept at the defect, 39 levels moved by 0.05 eV (root mean square; 4% of that gap), and 81 formation energies by 0.06, but 20 others, in which more than five atoms move over 0.5 Å, by 0.18 (15%). At the same structures, 16 r²SCAN levels differed in VASP by 0.04 eV, and 40 formation energies by 0.07 (root mean squares; 3 and 5% of the gap). From each method's conduction edge, 29 levels lay on average 0.57 eV higher in r²SCAN than in the RPA with G₀W₀'s edge, and 0.40 higher in HSE06 (19 and 14% of G₀W₀'s gap). DD-PBE0's and HISS's differed from the RPA's by 2 and 5% of it (root mean squares), though their gaps are 17% wider. Where the ionised vacancy barely stays at its site, how far it settles depends on the search. ", "lab_check": "We found no measured thermodynamic level or formation energy of this defect in an amorphous film, so those and their trends with composition are unchecked. In crystalline ZnO, each method makes the vacancy deep, with no stable +1 charge, as is observed. Its filled level's depth there was 32% (1.0 eV) less than its absorption peak's energy in HSE06, which misses our bar of 0.8 eV, and 9 to 11% less in DD-PBE0 and HISS. With no bar set, 53 neutral vacancies' filled levels in amorphous InGaZnO₄ were compared with the mean optical depths of states in two sorts of transistor, which were put down to vacancies only by comparison with DFT. On average HSE06's were 17 and 31% too shallow, DD-PBE0's 36 and 13% too deep, and HISS's within 15%. HSE06's gap of amorphous InGaZnO₄ is 21% under measured ones, and DD-PBE0's and HISS's are 8 to 9% over.", "cell": {"atoms": "In12 Ga12 Zn48 O84", "side_Å": 12.52, "film's_density_g/cm³": 5.7}, "site": "cell 4, site 130 (InGaZn), an O that was chosen at random, apart from its cell's others, but its defect then led to a lower form of the cell, in which it needn't be a typical one", "that_O_in_the_perfect_film": {"its_metals_(and_how_many_O_each_has)": "Ga at 1.85 Å (4 O), Zn at 1.89 Å (4 O), In at 2.10 Å (6 O)", "Bader_charge_e": -1.3, "electron's_potential_energy_over_the_mean_at_O_eV": 0.17, "atoms_within_3.5_Å_xyz": "O 0.00 0.00 0.00; Ga -0.56 -1.12 -1.36; Zn 1.12 1.44 -0.52; In 0.00 -1.53 1.45; O -0.25 -2.70 -0.33; O 1.60 2.07 1.35; O -2.38 -0.95 -1.48; O 2.32 -1.34 1.33; O -0.28 2.30 -1.89; O 0.20 -0.71 -2.94; O -2.08 -1.39 1.83; Zn 2.01 0.43 2.34; Zn -0.16 2.74 1.78; O 0.43 -0.32 3.28; O -1.67 1.70 2.37; Zn -3.31 -1.06 0.21"}, "cell's_gap_eV": {"r²SCAN": 1.32, "HSE06": 2.49, "DD-PBE0": 3.4, "HISS": 3.39, "HSE06, relaxed": 2.54}, "calculated_static_permittivity_in_the_correction": 12.2, "charges": [{"charge": "+2", "starting_structures": "28, of which 1 went to another place or bonding", "film's_change": {"furthest_move": "Ga by 1.09 Å", "move_over_0.5_Å": "1 Ga and 2 Zn", "bonds_broken": "1 In–O and 1 Zn–O", "bonds_made": "1 Ga–O and 1 Zn–O"}, "atoms_within_3.5_Å_xyz": "In -0.08 -1.65 1.48; Zn 1.09 1.98 -0.52; O -0.48 2.07 -1.62; O -0.04 -2.80 -0.22; O 2.19 -1.31 1.21; Ga -0.56 -2.07 -1.86; O 1.54 2.07 1.33; O 0.27 -0.82 -2.88; O -2.25 -1.38 -1.52; O -2.10 -1.35 1.76; Zn 1.99 0.41 2.32; O 0.39 -0.37 3.16; O -1.66 1.62 2.26; Zn -0.20 2.77 1.89; Zn -0.53 0.91 -3.22; Zn -3.30 -1.09 0.10", "formation_energy_eV": {"r²SCAN": 3.55, "HSE06": 3.83, "DD-PBE0": 4.66, "HISS": 4.94, "HSE06, relaxed": 3.87}, "of_which_the_images'_correction_in_r²SCAN_eV": 0.45, "a_lower_form_one_hop_away": {"hop": "the vacancy moves", "barrier_in_r²SCAN_eV": 0.41, "formation_energy_eV": {"r²SCAN": 2.98, "HSE06": 3.22, "DD-PBE0": 4.05, "HISS": 4.36, "HSE06, relaxed": 3.25}}}, {"charge": "+1", "starting_structures": "5, of which 1 gave electrons to the conduction band", "trapped_electrons": {"of_the_highest_filled_level": "In with 5 O has 25% (and gains 0.42 e), Zn with 3 O has 6% (and gains 0.08 e)", "closest_of_those_metals": "In–Zn at 3.85 Å, against 3.73 in the perfect film"}, "film's_change": {"furthest_move": "Ga by 1.08 Å", "move_over_0.5_Å": "1 Ga and 1 Zn", "bonds_broken": "1 In–O and 1 Zn–O", "bonds_made": "1 Ga–O and 2 Zn–O"}, "trapped_electrons'_Kohn–Sham_level_eV": {"r²SCAN": -0.35, "HSE06": -0.82, "DD-PBE0": -1.6, "HISS": -1.22, "HSE06, relaxed": -0.92}, "formation_energy_eV": {"r²SCAN": 3.67, "HSE06": 3.76, "DD-PBE0": 4.22, "HISS": 4.65, "HSE06, relaxed": 3.78}, "of_which_the_images'_correction_in_r²SCAN_eV": 0.14}, {"charge": "0", "starting_structures": "34", "trapped_electrons": {"of_the_highest_filled_level": "In with 3 O has 24% (and gains 0.87 e), Zn with 3 O has 14% (and gains 0.27 e)", "closest_of_those_metals": "In–Zn at 2.70 Å, against 3.73 in the perfect film"}, "film's_change": {"furthest_move": "Ga by 1.15 Å", "move_over_0.5_Å": "1 Ga, 1 In and 1 Zn", "bonds_broken": "2 In–O and 1 Zn–O", "bonds_made": "1 Ga–O and 2 Zn–O"}, "atoms_within_3.5_Å_xyz": "In -0.06 -0.81 0.70; Zn 1.03 1.37 -0.46; O -0.06 -2.77 -0.23; O -0.33 2.22 -1.77; O 2.28 -1.26 1.20; O -1.94 -1.30 1.69; Ga -0.57 -2.14 -1.92; O 1.58 2.11 1.34; O 0.25 -0.85 -2.91; O -2.26 -1.42 -1.55; Zn 2.06 0.43 2.30; Zn -0.17 2.75 1.87; O -1.70 1.70 2.34; Zn -0.54 0.89 -3.27; Zn -3.26 -1.11 0.12; O 0.51 -0.01 3.45", "trapped_electrons'_Kohn–Sham_level_eV": {"r²SCAN": -0.99, "HSE06": -1.71, "DD-PBE0": -2.55, "HISS": -2.27, "HSE06, relaxed": -1.72}, "formation_energy_eV": {"r²SCAN": 3.21, "HSE06": 3.01, "DD-PBE0": 3.07, "HISS": 3.57, "HSE06, relaxed": 3.01}, "a_lower_form_one_hop_away": {"hop": "the vacancy moves", "barrier_in_r²SCAN_eV": 1.73, "formation_energy_eV": {"r²SCAN": 3.11, "HSE06": 2.87, "DD-PBE0": 2.91, "HISS": 3.21, "HSE06, relaxed": 2.87}}}], "level_(+2/0)_from_the_conduction_edge_eV": {"r²SCAN": -0.17, "HSE06": -0.41, "DD-PBE0": -0.79, "HISS": -0.68, "HSE06, relaxed": -0.43}, "that_level_with_the_lower_forms_one_hop_away_eV": {"r²SCAN": 0.07, "HSE06": -0.18, "DD-PBE0": -0.57, "HISS": -0.58, "HSE06, relaxed": -0.19}, "stable_charge_at_the_conduction_edge,_before_any_hop": {"r²SCAN": "0", "HSE06": "0", "DD-PBE0": "0", "HISS": "0", "HSE06, relaxed": "0"}, "those_methods_agree_on_it": true, "levels_with_every_charge_at_the_chosen_site_eV": {"(+2/+1)": {"r²SCAN": 0.12, "HSE06": -0.07, "DD-PBE0": -0.44, "HISS": -0.29, "HSE06, relaxed": -0.09}, "(+1/0)": {"r²SCAN": -0.45, "HSE06": -0.75, "DD-PBE0": -1.14, "HISS": -1.08, "HSE06, relaxed": -0.77}}, "correlation_energy_U_there,_the_second_electron's_level_less_the_first's_eV": {"r²SCAN": -0.57, "HSE06": -0.68, "DD-PBE0": -0.71, "HISS": -0.79, "HSE06, relaxed": -0.69}, "notes": ["Adding this defect and undoing it lowered the cell by 0.25 eV in r²SCAN, so the search began again from the lower cell, in which the chosen O may have moved, and all values are counted from that.", "At charge +1, in r²SCAN, the highest filled level lies over the conduction edge or within 0.6 eV of it, so in a larger cell the band may take its electrons.", "In r²SCAN, the other charge is the stable one after that hop."], "note_on_the_runs": "A run of rough relaxations has up to four, with the time of all and the steps of the longest.", "run_times": ["rough r²SCAN relaxations of a search, in our DFT code, 47 runs (155 to 156 atoms): 39 to 581 s each on 8 vCPUs (AMD EPYC).", "relaxations with a learned potential, and not DFT, 4 runs (155 atoms): 5 to 6 s each on one shared H100.", "r²SCAN relaxation and single point, in our DFT code, 4 runs (155 to 156 atoms): 139 to 334 s each on 8 vCPUs (AMD EPYC).", "single points in HSE06, DD-PBE0, HISS, with the search for lower states, in our DFT code, 4 runs (155 to 156 atoms): 35 to 97 s each on one H200.", "HSE06 relaxation and single point, in our DFT code, 4 runs (155 to 156 atoms): 18 to 50 s each on one H200.", "rough r²SCAN relaxations of a search, in our DFT code, 2 runs (155 atoms): 349 to 525 s each on 4 vCPUs (Intel Xeon).", "the molecule O₂ in each method, in our DFT code (2 atoms): 50 s on one H200.", "r²SCAN force constants by finite differences, in our DFT code (156 atoms): 211 s on 8 vCPUs (AMD EPYC).", "rough r²SCAN relaxations of a search, in our DFT code (156 atoms): 9 s on one H200.", "single points in r²SCAN, HSE06, DD-PBE0, HISS, with the search for lower states, in our DFT code (156 atoms): 99 s on one H200.", "single points in HSE06, with the search for lower states, in our DFT code (156 atoms): 34 s on one H200.", "r²SCAN relaxation and single point, in our DFT code (156 atoms): 16 s on one H200."]}